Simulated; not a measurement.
{"formula": "TiSnO3", "space_group": "P2_1/m", "property": "relaxed structure and formation energy", "method": {"name": "r²SCAN+rVV10", "program": "dft", "known_error": "On layered crystals in our tests, it missed measured formation enthalpies by 0.08 eV per atom and volumes by 1.9% on average. Its competing phases and elements may have used any of our builds. Put on one zero, their energies agreed within 0.13 meV per atom in nine of ten, but about one magnetic run in fifty ended in another state."}, "notes": ["A learned potential took the relaxation's first steps, and DFT finished it. No distortion of lower symmetry was looked for, except any that an order of spins or orbitals brings, so the crystal may be unstable against one.", "The values with spin–orbit coupling rest on a further run, with no atom moved. All the others leave it out.", "The hull is built from a list of measured and predicted phases of these elements, in the same method. Most of those were relaxed by a learned potential and then loosely by DFT, which in a few left the potential's cell as it was.", "In our tests the cohesive energies of 22 transition metals missed by 0.4 eV per atom on average, and a compound carries its elements' errors in proportion.", "A label such as O1 counts that element's sites, in the structure's order.", "The gap in r²SCAN+rVV10 is typically 20 to 30% too narrow, by our tests."], "values": {"formation_energy_eV_per_atom": -2.546, "energy_above_hull_meV_per_atom": 68, "cohesive_energy_eV_per_atom": 5.93, "band_gap_eV": 2.23, "gap_is_direct": false, "least_direct_gap_eV": 2.4, "density_g_per_cm3": 5.08, "volume_Å3_per_atom": 14.04, "magnetic_order": "none", "formation_energy_with_spin_orbit_eV_per_atom": -2.541, "band_gap_with_spin_orbit_eV": 2.22, "least_direct_gap_with_spin_orbit_eV": 2.39, "dimensions_of_bonding": 2, "is_polar": false, "nearest_neighbours_Å": {"Ti–O": 1.79, "Sn–O": 2.1}, "neighbours": {"Ti": "5 O at 1.79 to 2.04 Å [TiO₅ square pyramid]", "Sn": "6 O (3 at 2.10 to 2.25 and 3 at 2.75 to 2.92 Å) [distorted SnO₃ trigonal pyramid]", "O1": "3 Ti (2 at 1.93 and 1 at 2.04 Å) and 1 Sn at 2.92 Å", "O2": "1 Ti at 1.79 Å and 3 Sn (1 at 2.10 and 2 at 2.75 Å)", "O3": "1 Ti at 1.83 Å and 2 Sn at 2.25 Å"}, "shortest_distances_of_other_pairs_Å": {"Ti–Ti": 3.12, "Ti–Sn": 3.46, "Sn–Sn": 3.66}, "lowest_mixture_of_other_formulas": [{"formula": "TiO2", "space_group": "Pbcn", "share_of_atoms": 0.6, "formation_energy_eV_per_atom": -3.38, "structure_is_from": "the Materials Project"}, {"formula": "SnO2", "space_group": "P4_2/mnm", "share_of_atoms": 0.3, "formation_energy_eV_per_atom": -1.953, "structure_is_from": "the Materials Project"}, {"formula": "Sn", "share_of_atoms": 0.1}], "energy_above_that_mixture_meV_per_atom": 68}, "measured": ["Measured on TiSnO3 (R-3): band gap 1.82 eV (powder, diffuse reflectance)."], "structure": {"cell": {"a": 6.151, "b": 3.658, "c": 6.702, "beta": 111.4}, "sites": [["Ti", "2e", 0.0178, 0.25, 0.1936], ["Sn", "2e", 0.4196, 0.25, 0.7225], ["O", "2e", 0.0532, 0.25, 0.902], ["O", "2e", 0.3091, 0.25, 0.3865], ["O", "2e", 0.8059, 0.25, 0.3269]], "relaxed_in": "r²SCAN+rVV10", "before_relaxation": {"source": "a calculated one from the Alexandria database", "space_group": "P2_1/m", "cell": {"a": 6.327, "b": 3.747, "c": 6.835, "beta": 109.56}, "sites": [["Ti", "2e", 0.0258, 0.25, 0.1915], ["Sn", "2e", 0.4049, 0.25, 0.7132], ["O", "2e", 0.0352, 0.25, 0.8961], ["O", "2e", 0.3046, 0.25, 0.3814], ["O", "2e", 0.8108, 0.25, 0.3182]]}}, "notes_on_the_results": {"notes": ["Through its 5 O, Ti shares edges with 2 Ti and 2 Sn, and corners with 2 Ti (Ti–O–Ti 142°) and 4 Sn. Through its 6 O, Sn shares edges with 2 Ti and 4 Sn, and corners with 4 Ti.", "The strongest bonds, judged by their lengths, form layers, and the shortest contact between those is Sn–O at 2.75 Å. The longer bonds between the layers would make it count as three-dimensional if all were about 0.1 Å shorter, so calling it layered says little about how firmly the layers hold.", "The formation energy is relative to ω-Ti (lower in r²SCAN+rVV10 than its usual form), grey Sn and O₂ molecules.", "Another structure of this formula, one from the Materials Project in space group R-3, lies 41 meV per atom below the crystal. That structure has a formation energy of −2.587 eV per atom and 15.2 Å³ per atom, and is listed with 10 atoms in its primitive cell. On its own mesh of k-points, that structure's gap is 1.3 eV in r²SCAN+rVV10.", "The TiO₂ in the mixture lies 9 meV per atom below its usual form, which is in space group P4_2/mnm (COD 9001681).", "No moments survive from a start with parallel spins.", "The band gap is indirect, from the zone-boundary point k = (0.5, 0, 0) to the zone-boundary point k = (0.5, 0, −0.5). The least direct gap lies at a point near k = (0.47, 0.11, 0). Here k is in the reciprocal axes of the conventional cell."]}, "run_times": {"relaxation_and_ground_state": ["The learned potential PET-MAD, first guess at the structure, which DFT may not use (10 atoms): 12 s on 4 vCPUs (Intel Xeon).", "r²SCAN+rVV10 single point, 2 runs (10 atoms): 5 s (48 k-points) and 10 s (60 k-points, spin-polarised) on 4 vCPUs (AMD EPYC).", "r²SCAN+rVV10 relaxation (10 atoms, 60 k-points, 10 steps): 10 s on 4 vCPUs (AMD EPYC).", "r²SCAN+rVV10 relaxation (10 atoms, 270 k-points, 2 steps): 5 s on 16 vCPUs (AMD EPYC).", "r²SCAN+rVV10 single point with band energies (10 atoms, 80 k-points, bands at 138 k-points): 7 s on 16 vCPUs (AMD EPYC).", "r²SCAN+rVV10 single point with band energies (10 atoms, 80 k-points, bands at 18 k-points): 5 s on 4 vCPUs (AMD EPYC).", "r²SCAN+rVV10+SOC single point with band energies (10 atoms, 48 k-points, bands at 15 k-points): 5 s on 16 vCPUs (AMD EPYC).", "Together these used 7.3 vCPU-minutes."]}}